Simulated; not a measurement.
{"material": "amorphous SiO₂/largely crystalline HfO₂ with an oxide layer of 50% Sn and 50% W, at 10.9×10¹⁴ cations/cm²", "family": "thinner and thicker dipole layers between amorphous silica and largely crystalline hafnia", "design": {"dopant": "W", "codopant": "Sn", "share": 50, "cations": 12}, "added_cations_1e14_per_cm2": {"Sn": 5.44, "W": 5.44}, "method": "Learned potentials made this structure. NEP89 quenched the two films, and PET-MAD relaxed them, and then, with every mass set to 25 u, melted the middle of the stack at 5000 K, held it at 3200 K for 4.5 ps, cooled it to 1400 K in 9 ps and then to 100 K, and relaxed it. r²SCAN at 500 eV (PAW, Γ point, dipole correction) then relaxed it for up to 12 steps, towards 0.12 eV/Å. Atoms tagged 0 stayed where the potentials put them, and those tagged 2 moved as one body. The undoped stacks' and crystalline oxides' values were calculated beforehand in the DFT code, with the same PAW files. A threshold shift is the vacuum step of a blank, which is the same stack with a layer of HfO₂, less this stack's. The blank's layer has as many cations as this one. What HSE06 adds to the blank is taken from a blank with eight. No cell was tested for whether bonds still join the silica to the hafnia.", "check_against_measurements": "At this dose the method failed its check. With La, Al and Y, mean shifts from the blank were 0.37 V off, where predicting no shift gives 0.29, though the three came out in the measured order. From the stack with no layer, which wasn't the check's zero, they were 0.20 V off. The measured values were interpolated or scaled from other doses, and the other elements and quantities are unchecked at this one. No measured shift was compared for Sn. No measured shift was compared for W.", "limits": "There is no silicon channel, gate metal or fixed charge, and the layer was put at the interface by hand. The potentials have no explicit long-range electrostatics. PET-MAD's energies favour large dipoles more than r²SCAN's do, so it probably exaggerates differences between layers. The slab's free faces can set its gap. The melt's height is fixed by an assumed volume for each oxide, which the added thickness mostly repeats.", "note": "This is one small glass. Its step scatters from glass to glass by 0.6 to 1.2 V, depending on the layer, so only the mean of many is a prediction. A state's shares are as the DFT code divides it among the atoms, and another division would give other shares.", "zero_of_the_shifts": "The blank only adds HfO₂ to HfO₂, which should shift nothing, yet its vacuum step lies 0.41 ± 0.05 V from that of the stack with no layer, for an unknown cause. So the zero of these shifts is unsure by about that much, and those from the blank were mostly more negative than the measured ones.", "threshold_shift_of_all_cells_V": {"mean": -0.424, "standard_error": 0.084, "cells": 115, "mean_from_the_stack_with_no_layer": -0.031}, "r2SCAN": {"vacuum_step_hafnia_less_silica_eV": -1.405, "slab_gap_eV": 2.188, "highest_filled_state_shares": {"Si": 0.0, "O": 0.95, "Hf": 0.04, "W": 0.0, "Sn": 0.0}, "lowest_empty_state_shares": {"Si": 0.0, "O": 0.45, "Hf": 0.05, "W": 0.36, "Sn": 0.14}, "threshold_shift_V": -1.177, "largest_force_left_eV_per_angstrom": 0.376, "dopants": {"Sn": {"effective_coordination_number": 5.21, "oxygen_bond_angstrom": 2.049, "share_of_its_oxygens_on_Si": 0.27, "share_of_its_oxygens_on_Hf": 0.43}, "W": {"effective_coordination_number": 4.4, "oxygen_bond_angstrom": 1.831, "share_of_its_oxygens_on_Si": 0.07, "share_of_its_oxygens_on_Hf": 0.55}}, "Si_O_Si_bridges": 43, "oxygens_on_one_Si": 11, "O_O_bonds": 0}, "structure_from_the_learned_potentials": {"cell_angstrom": [10.5, 10.5, 32.0], "elements": "Si O O O O O Si O O O O O Si Si O Si O O O Si O O O Si O Si Si Si O O Si Si O Si Si Si O O O Si Si O Si O O Si O O O O O Si O Si O O O O Si O Si O Si O O O O O O O O O O O O O O O Hf Hf O O O O O Hf Hf Hf Hf O O O O O O O Hf O Hf Hf O Hf O Hf Hf O O O O O Hf O O O O O O Hf O O O Hf O O Hf Hf O Hf O O Hf O Hf Hf O Hf O O O O O O Hf Hf O O O O O W O O O W O O Sn Sn O O O O O O O O W Sn O O O O O O O Sn O O W Sn W O O W O Sn", "tags": "110111110011111110000100100001110110001000001000001010101010001011100111111222121221212111212211212222212221112112122112121111122212212211122211111111111111111111111111111111111111111111", "positions_angstrom": [[0.492, 1.505, 11.649], [0.759, 2.651, 12.741], [5.498, 1.942, 7.893], [4.99, 7.789, 11.806], [9.932, 0.416, 12.23], [3.497, 8.194, 9.673], [2.559, 6.913, 9.486], [2.407, 4.913, 13.222], [8.62, 5.064, 6.794], [3.021, 6.167, 8.1], [3.678, 1.352, 12.733], [7.155, 4.246, 11.589], [4.776, 8.686, 10.492], [7.837, 8.537, 14.849], [0.905, 7.03, 12.418], [6.409, 4.205, 13.055], [7.267, 6.89, 11.392], [2.45, 4.68, 5.891], [6.457, 4.384, 8.123], [3.416, 8.642, 6.355], [3.221, 0.674, 7.533], [8.259, 5.629, 9.406], [1.993, 8.897, 7.151], [6.089, 3.212, 7.071], [9.001, 8.046, 15.989], [8.752, 9.887, 7.416], [2.376, 6.126, 6.585], [6.188, 8.374, 7.906], [5.011, 3.895, 6.068], [3.827, 1.842, 10.02], [2.333, 6.278, 12.437], [4.204, 2.133, 14.033], [9.232, 0.253, 6.116], [8.036, 5.529, 11.008], [10.03, 6.569, 13.117], [0.744, 7.982, 7.677], [3.233, 3.182, 7.886], [9.786, 8.64, 7.588], [1.055, 7.483, 9.205], [7.53, 5.58, 7.91], [8.826, 3.444, 6.695], [0.48, 1.343, 7.734], [0.002, 1.269, 6.174], [3.533, 9.895, 5.324], [2.74, 6.082, 10.874], [3.462, 3.5, 6.287], [7.404, 2.807, 6.224], [4.726, 8.61, 7.288], [8.807, 0.345, 8.735], [3.287, 2.171, 5.38], [1.55, 9.705, 13.925], [3.953, 1.818, 8.435], [1.814, 0.658, 11.161], [2.821, 0.724, 5.927], [3.141, 7.402, 13.43], [9.991, 2.781, 5.767], [5.189, 3.232, 13.33], [9.069, 2.975, 8.237], [6.21, 7.103, 12.581], [6.768, 6.92, 7.488], [9.789, 1.638, 8.794], [0.836, 6.633, 6.747], [3.408, 0.869, 11.252], [7.237, 9.408, 7.242], [4.406, 10.133, 11.031], [10.304, 2.02, 10.266], [9.336, 5.616, 11.993], [3.229, 7.18, 5.674], [1.272, 0.677, 5.413], [5.818, 5.695, 13.277], [10.307, 5.634, 14.457], [6.058, 8.64, 9.498], [9.26, 0.543, 20.695], [8.708, 5.18, 22.955], [9.206, 1.874, 23.0], [10.004, 5.317, 26.626], [1.947, 5.323, 26.666], [7.515, 3.575, 24.858], [2.428, 9.447, 21.574], [0.799, 0.067, 26.246], [3.82, 6.755, 17.163], [10.041, 3.567, 24.669], [1.948, 8.816, 26.666], [8.644, 8.88, 22.902], [4.748, 5.329, 26.608], [9.989, 0.077, 22.533], [3.379, 8.822, 25.131], [10.086, 3.677, 22.547], [0.6, 7.961, 19.386], [0.331, 8.658, 21.507], [4.75, 1.828, 26.609], [8.199, 10.1, 14.537], [10.041, 7.069, 24.67], [4.79, 7.074, 24.649], [4.037, 1.823, 22.88], [6.404, 0.143, 21.908], [8.632, 5.325, 25.154], [2.112, 9.465, 19.462], [8.631, 1.825, 25.153], [0.799, 7.07, 26.248], [7.517, 7.077, 24.858], [6.04, 0.077, 26.241], [4.749, 8.826, 26.605], [4.643, 7.519, 18.975], [0.8, 3.568, 26.248], [2.261, 0.069, 24.848], [4.789, 3.572, 24.653], [6.429, 7.201, 18.42], [8.227, 6.961, 21.137], [3.358, 5.308, 22.69], [6.041, 3.576, 26.241], [7.186, 1.863, 19.465], [3.557, 8.786, 23.068], [7.189, 5.326, 26.67], [6.352, 2.991, 21.92], [2.263, 3.572, 24.851], [10.004, 8.825, 26.625], [5.5, 10.372, 16.375], [2.703, 7.369, 21.117], [1.95, 1.818, 26.666], [5.356, 8.037, 20.901], [6.041, 7.076, 26.238], [8.959, 3.946, 20.725], [7.539, 3.786, 14.198], [4.401, 6.976, 22.516], [7.839, 8.387, 17.802], [9.722, 4.599, 17.52], [3.38, 1.821, 25.134], [7.191, 1.828, 26.676], [7.513, 0.078, 24.859], [2.102, 5.314, 21.067], [7.188, 8.828, 26.672], [3.379, 5.324, 25.133], [3.614, 0.509, 18.963], [2.26, 7.072, 24.846], [8.631, 8.827, 25.152], [6.088, 6.006, 22.464], [0.741, 5.416, 22.74], [1.387, 6.779, 17.99], [4.788, 0.075, 24.652], [10.008, 1.818, 26.622], [10.039, 0.065, 24.667], [9.917, 6.922, 22.337], [5.764, 3.168, 18.455], [0.935, 3.45, 21.051], [6.384, 4.592, 19.593], [4.065, 9.2, 15.394], [1.895, 9.601, 16.672], [9.804, 1.892, 18.406], [2.55, 8.481, 14.776], [1.779, 4.377, 18.978], [1.344, 0.458, 22.262], [0.323, 6.269, 20.485], [8.464, 0.739, 19.08], [5.134, 1.164, 14.953], [6.684, 8.713, 16.08], [1.289, 3.744, 14.356], [10.363, 3.775, 19.248], [7.776, 9.396, 19.642], [8.148, 5.666, 15.994], [3.64, 5.769, 19.479], [1.338, 7.437, 15.514], [10.008, 3.179, 15.318], [9.46, 7.323, 18.325], [4.584, 9.417, 18.128], [6.781, 7.997, 13.757], [8.42, 3.946, 15.815], [7.249, 4.947, 21.341], [7.304, 3.108, 16.954], [3.974, 0.084, 20.868], [4.22, 4.042, 17.45], [4.989, 1.334, 17.678], [1.966, 1.434, 18.043], [2.912, 2.668, 14.854], [10.139, 9.806, 18.338], [10.298, 6.411, 16.586], [7.605, 0.046, 17.532], [1.788, 4.838, 16.232], [5.267, 1.588, 21.681], [7.175, 8.718, 21.429], [0.778, 0.29, 17.267], [9.345, 8.016, 13.539], [4.58, 2.261, 19.99], [2.891, 5.264, 17.64], [0.004, 0.641, 15.703], [10.034, 10.013, 13.906]]}, "structure_after_r2SCAN": {"cell_angstrom": [10.5, 10.5, 32.0], "elements": "Si O O O O O Si O O O O O Si Si O Si O O O Si O O O Si O Si Si Si O O Si Si O Si Si Si O O O Si Si O Si O O Si O O O O O Si O Si O O O O Si O Si O Si O O O O O O O O O O O O O O O Hf Hf O O O O O Hf Hf Hf Hf O O O O O O O Hf O Hf Hf O Hf O Hf Hf O O O O O Hf O O O O O O Hf O O O Hf O O Hf Hf O Hf O O Hf O Hf Hf O Hf O O O O O O Hf Hf O O O O O W O O O W O O Sn Sn O O O O O O O O W Sn O O O O O O O Sn O O W Sn W O O W O Sn", "tags": "110111110011111110000100100001110110001000001000001010101010001011100111111222121221212111212211212222212221112112122112121111122212212211122211111111111111111111111111111111111111111111", "positions_angstrom": [[0.462, 1.101, 11.48], [0.733, 1.9, 12.852], [5.498, 1.942, 7.893], [5.138, 8.133, 12.045], [9.872, -0.037, 11.873], [3.592, 7.897, 9.904], [2.517, 6.788, 9.512], [2.046, 4.485, 13.043], [8.62, 5.064, 6.794], [3.021, 6.167, 8.1], [3.532, 0.98, 12.589], [7.012, 4.03, 11.372], [4.861, 8.641, 10.52], [7.893, 8.228, 14.618], [0.724, 6.704, 12.406], [6.18, 4.026, 12.786], [6.875, 6.613, 11.12], [2.45, 4.68, 5.891], [6.457, 4.384, 8.123], [3.416, 8.642, 6.355], [3.221, 0.674, 7.533], [8.319, 5.572, 9.352], [1.993, 8.897, 7.151], [6.089, 3.212, 7.071], [8.997, 7.846, 15.833], [8.752, 9.887, 7.416], [2.376, 6.126, 6.585], [6.188, 8.374, 7.906], [5.011, 3.895, 6.068], [3.712, 1.934, 10.017], [2.109, 5.891, 12.334], [4.205, 1.766, 13.812], [9.232, 0.253, 6.116], [7.85, 5.362, 10.876], [9.805, 6.389, 13.077], [0.744, 7.982, 7.677], [3.233, 3.182, 7.886], [9.786, 8.64, 7.588], [1.08, 7.504, 9.21], [7.53, 5.58, 7.91], [8.826, 3.444, 6.695], [0.48, 1.343, 7.734], [0.002, 1.269, 6.174], [3.533, 9.895, 5.324], [2.515, 5.764, 10.777], [3.462, 3.5, 6.287], [7.404, 2.807, 6.224], [4.726, 8.61, 7.288], [8.807, 0.345, 8.735], [3.287, 2.171, 5.38], [1.437, 9.38, 13.685], [3.953, 1.818, 8.435], [1.777, 0.352, 10.858], [2.821, 0.724, 5.927], [3.045, 7.001, 13.196], [9.991, 2.781, 5.767], [5.092, 2.904, 13.047], [9.069, 2.975, 8.237], [6.059, 6.877, 12.484], [6.768, 6.92, 7.488], [9.789, 1.638, 8.794], [0.836, 6.633, 6.747], [3.338, 0.732, 11.042], [7.237, 9.408, 7.242], [4.444, 10.177, 10.582], [10.311, 1.974, 10.276], [9.042, 5.518, 11.959], [3.229, 7.18, 5.674], [1.272, 0.677, 5.413], [5.402, 5.451, 12.898], [9.835, 5.505, 14.464], [6.11, 8.551, 9.502], [9.065, 0.22, 20.37], [8.481, 4.852, 22.577], [8.986, 1.577, 22.628], [9.729, 5.011, 26.257], [1.672, 5.016, 26.296], [7.24, 3.268, 24.488], [2.239, 9.281, 21.186], [0.524, -0.239, 25.877], [3.693, 6.447, 16.864], [9.766, 3.26, 24.299], [1.673, 8.51, 26.296], [8.422, 8.582, 22.56], [4.473, 5.022, 26.238], [9.789, -0.214, 22.201], [3.104, 8.515, 24.761], [9.893, 3.372, 22.193], [0.503, 7.717, 19.144], [0.144, 8.393, 21.22], [4.475, 1.522, 26.239], [8.059, 9.839, 14.299], [9.766, 6.762, 24.3], [4.515, 6.767, 24.279], [3.85, 1.545, 22.48], [6.237, -0.141, 21.546], [8.357, 5.018, 24.784], [1.798, 9.481, 19.036], [8.356, 1.518, 24.784], [0.524, 6.763, 25.878], [7.242, 6.77, 24.488], [5.765, -0.23, 25.871], [4.474, 8.52, 26.235], [4.386, 7.26, 18.695], [0.525, 3.262, 25.878], [1.986, -0.238, 24.478], [4.514, 3.266, 24.283], [6.182, 6.919, 18.213], [7.986, 6.668, 20.824], [3.078, 5.129, 22.271], [5.766, 3.269, 25.871], [7.122, 1.582, 19.08], [3.205, 8.432, 22.675], [6.914, 5.02, 26.301], [6.213, 2.709, 21.567], [1.988, 3.266, 24.481], [9.729, 8.518, 26.256], [5.464, 10.016, 16.071], [2.444, 7.255, 20.375], [1.676, 1.512, 26.296], [5.153, 7.779, 20.621], [5.766, 6.77, 25.868], [8.816, 3.668, 20.346], [7.316, 3.844, 13.971], [4.242, 6.681, 22.177], [7.676, 7.974, 17.544], [9.679, 4.348, 17.179], [3.105, 1.515, 24.764], [6.916, 1.522, 26.306], [7.238, -0.228, 24.489], [1.854, 5.043, 20.662], [6.914, 8.521, 26.302], [3.104, 5.017, 24.764], [3.54, 0.313, 18.588], [1.985, 6.765, 24.476], [8.356, 8.521, 24.782], [5.843, 5.619, 22.115], [0.515, 5.115, 22.407], [1.303, 6.518, 17.75], [4.513, -0.232, 24.282], [9.734, 1.512, 26.252], [9.764, -0.242, 24.297], [9.694, 6.624, 22.01], [5.744, 2.866, 18.038], [0.775, 3.163, 20.703], [6.277, 4.286, 19.211], [3.973, 8.877, 15.086], [1.788, 9.246, 16.359], [9.743, 1.556, 18.104], [2.444, 8.155, 14.506], [1.602, 4.079, 18.636], [1.132, 0.242, 21.912], [0.105, 6.002, 20.194], [8.353, 0.392, 18.723], [5.21, 0.799, 14.626], [6.627, 8.351, 15.775], [1.277, 3.193, 14.294], [10.212, 3.427, 18.889], [7.593, 9.087, 19.315], [7.821, 5.508, 16.069], [3.519, 5.396, 19.185], [1.271, 7.067, 15.247], [9.851, 2.989, 14.967], [9.329, 6.994, 18.139], [4.411, 9.142, 17.819], [7.025, 7.217, 13.7], [8.306, 3.913, 15.532], [7.074, 4.655, 20.967], [7.288, 2.866, 16.59], [3.822, -0.186, 20.493], [4.14, 3.744, 17.123], [4.944, 1.046, 17.302], [1.913, 1.209, 17.631], [2.991, 2.3, 14.749], [9.951, 9.489, 18.045], [10.227, 6.222, 16.411], [7.452, -0.319, 17.223], [1.72, 4.475, 15.957], [5.117, 1.318, 21.319], [6.979, 8.45, 21.091], [0.739, -0.064, 17.083], [9.302, 7.921, 13.415], [4.515, 1.978, 19.603], [2.813, 4.938, 17.361], [-0.045, 0.38, 15.524], [9.934, 9.932, 13.708]]}, "run_times": ["melt and quench of 2 cells with the learned potential PET-MAD, 64 runs (186 atoms): 2,515 to 9,291 s each on 4 vCPUs (AMD EPYC, Intel Xeon).", "r²SCAN relaxation, 127 runs (186 atoms): 167 to 864 s each on 16 vCPUs (AMD EPYC, Intel Xeon).", "HSE06 single point, 4 runs (186 atoms): 613 to 890 s each on 16 vCPUs (AMD EPYC)."]}